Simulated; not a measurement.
{"formula": "Rb2Cu2ThTe4", "space_group": "C2/m", "property": "effective masses", "method": {"name": "r²SCAN+rVV10 without spin–orbit coupling or phonons, as the bare bands' conductivity masses, averaged over each edge's carriers at 300 K", "program": "The DFT code and BoltzTraP2 26.3.1", "known_error": "We have no test on the bands of thorium, whose masses depend strongly on the functional."}, "notes": ["A carrier's mass is the harmonic mean over directions.", "The distance to the next band is the least at one k-point, among the states within 0.1 eV of the edge.", "Values are capped at 50 mₑ. A heavier mass is only rough, and the interpolation's noise can make it far too light.", "In reality an actinide's 5f bands are much changed by spin–orbit coupling and by correlation, which are left out, so the figures for any edge that is made of them are only a rough guide.", "The remaining notes are on the crystal's structure and ground state.", "r²SCAN+rVV10 puts Cu's and Ag's filled d levels too high, so such a compound's gap is typically 0.6 to 1.1 eV too narrow, and can close."], "structure": {"cell": {"a": 16.077, "b": 4.415, "c": 8.565, "beta": 109.03}, "sites": [["Rb", "4i", 0.1383, 0, 0.5613], ["Cu", "4i", 0.3244, 0, 0.0113], ["Th", "2a", 0, 0, 0], ["Te", "4i", 0.2029, 0, 0.1708], ["Te", "4i", 0.4788, 0, 0.2436]], "relaxed_in": "r²SCAN+rVV10", "starting_structure": "a calculated one from the Alexandria database"}, "values": {"electron_mass_mₑ": 0.6, "electron_masses_by_direction_mₑ": {"along b": 0.4, "at 2° from c": 0.44, "at 2° from the normal to the bc plane": 4.3}, "electron_density_of_states_mass_mₑ": 0.81, "effective_density_of_conduction_states_at_300_K_per_cm3": 1.8e+19, "conduction_bottom_at": "Γ", "distance_to_the_next_conduction_band_eV": 0.98, "hole_mass_mₑ": 0.71, "hole_masses_by_direction_mₑ": {"along b": 0.28, "along a": 1.5, "normal to the ab plane": "over 50"}, "hole_density_of_states_mass_mₑ": 1.8, "effective_density_of_valence_states_at_300_K_per_cm3": 6.2e+19, "valence_top_at": "Γ", "distance_to_the_next_valence_band_eV": 0.2}, "ground_state": {"method": "r²SCAN+rVV10", "program": "dft", "energy_above_hull_meV_per_atom": 2, "magnetic_order": "none"}, "notes_on_the_results": {"notes": ["Holes, whose edge lies at Γ: 0.28 mₑ along b, 1.50 along a and 96 normal to the ab plane, with a harmonic mean of 0.71. Their density-of-states mass, with all bands and valleys, is 1.83 mₑ. At the edge's own wavevector, the next band lies 0.29 eV lower. Among the states within 0.1 eV of the edge, that vertical distance falls to about 0.20 eV."]}, "run_times": {"this_property": ["r²SCAN+rVV10 single point with band energies, 6 runs (9 atoms, 80 k-points): from 10 s (bands at 58 k-points) to 19 s (bands at 320 k-points) on 16 vCPUs (AMD EPYC), summing to 84 s.", "BoltzTraP2, band interpolation and Boltzmann transport (9 atoms, 3 bands, 673 irreducible k-points): 25 s on 4 vCPUs (AMD EPYC).", "Together these used 24 vCPU-minutes."]}}